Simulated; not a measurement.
{"formula": "ScZrPd2", "space_group": "Fm-3m", "property": "optical response and colour of a metal", "method": {"name": "r²SCAN", "program": "dft", "known_error": "In our tests on 21 metals, its reflectance near 633 nm missed the measured one by 4 percentage points in the median, but by 19 to 28 in copper, TiN and AuAl₂, and in an earlier test by 38 in VN."}, "notes": ["The spectrum is that of independent particles, without local fields or spin–orbit coupling. The free electrons' damping isn't calculated, but taken as 0.1 eV. The transitions between bands are smeared by 0.1 eV, and their lifetimes, which would smooth peaks and dips, are left out.", "A reflectance is a flat surface's at normal incidence, and the colour is that of its mirror reflection in daylight. They and ε are means over polarisations. The film is free-standing and has that mean ε, and the sunlight is AM1.5G. The sphere is far smaller than the wavelength, and a value for a range is a mean over photon energy. The dip is the lowest clear local minimum from 390 to 750 nm, and its place is only rough.", "The lowest plasmon is taken as the first energy at which ε₁ rises through zero with an ε₂ under 2, or under 5 if that zero is sharp. The strongest peak of energy loss can lie far higher. Over 8 eV ε₁ often grazes zero, so the plasmon can be many eV wide, and another zero could have counted. Its energy hasn't been tested against measurement."], "values": {"unscreened_plasma_energy_of_free_electrons_eV": 5.42, "lowest_plasmon_eV": 11.19, "interband_onset_eV": null, "reflectance_percent": {"450 nm": 24, "550 nm": 54, "633 nm": 62, "650 nm": 63}, "permittivity_at_633_nm": {"ε1": -7.1, "ε2": 8.6}, "dip_in_reflectance": {"wavelength_nm": 420, "reflectance_percent": 23}, "interband_ε2": {"0.5 eV": 51, "0.75 eV": 18, "1 eV": 13, "1.25 eV": 16, "1.5 eV": 16, "2 eV": 8.0, "3 eV": 4.7, "5 eV": 14}, "plasmonic_quality_−ε1/ε2_at_633_nm": 0.82, "colour_CIELAB": {"L*": 77, "a*": 4, "b*": 35, "C*": 35}, "sunlight_absorbed_by_an_opaque_piece_percent": 38, "daylight_through_a_10_nm_film_percent": 55, "absorption_of_a_small_sphere_in_water_um2_per_um3": {"400 to 700 nm": 29, "700 to 1350 nm": 6.0}, "mean_interband_ε2_from_800_to_2500_nm": 19}, "structure": {"cell": {"a": 6.638}, "sites": [["Sc", "4a", 0, 0, 0], ["Zr", "4b", 0.5, 0.5, 0.5], ["Pd", "8c", 0.25, 0.25, 0.25]], "relaxed_in": "r²SCAN", "starting_structure": "a calculated one from the Alexandria database"}, "ground_state": {"method": "r²SCAN", "program": "dft", "energy_above_hull_meV_per_atom": 56, "magnetic_order": "none"}, "notes_on_the_results": {"notes": ["The mean ε₁ first rises through zero at 2.48 eV, but with an ε₂ of 4.2 that is too damped to count as a plasmon. With such a loss a zero counts only if its width is under a fifth of its energy, and this one's width is 0.61 eV. The lowest zero that is sharp, or has little loss, is the plasmon at 11.19 eV.", "Up to 8 eV, the mean ε₂ of the transitions between bands has local peaks of 17 at 1.4 eV and 15 at 4.3 eV. It is already over 1 at 0.3 eV, the lowest energy that is looked at, so no onset is given. A clear window, in which it stays under 1 just above the plasmon, is looked for only where the plasmon lies under 5 eV.", "Between 0.5 and 5 eV, a small sphere of it in water absorbs with its most prominent peak at 2.32 eV, where its cross-section for each volume is 55 μm² per μm³ and ε is −2.6 + 4.4i. The sphere's plasmon needs ε₁ near −3.5 and a small ε₂."]}, "run_times": {"this_property": ["r²SCAN single point with independent-particle optics (4 atoms, 9×9×9 k-mesh, 74 bands, k·p interpolation between the k-points): 35 s on 4 vCPUs (Intel Xeon)."]}}